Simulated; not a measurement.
{"formula": "CuMnNp2O8", "space_group": "P-1", "property": "magnetic ground state among collinear orders", "method": {"name": "r²SCAN+U (U = 1.7 eV on Mn and 1 eV on Np)", "program": "dft", "known_error": "On oxides and halides with a U in our tests, it told rightly whether a magnet has a net moment or is an antiferromagnet in 158 of 184, missed measured ordered moments by 0.3 μB on average, and gave an order to 10 of 11 that really have none."}, "notes": ["The moments are spins alone, and a site's is that within a sphere whose radius is about 0.4 of its atom's shortest bond.", "A label such as Cu1 counts that element's sites, in the structure's order.", "The values with spin–orbit coupling rest on a further run, with no atom moved and the spins started along c. All the others leave it out. A small change in an actinide's spin doesn't show that the coupling matters little.", "r²SCAN binds monovalent Cu in oxides too weakly against divalent Cu and the metal, by about 0.1 eV for each Cu atom in our test against measurement. So it makes Cu₂O unstable against CuO and Cu, though the real one is stable.", "The moments on neptunium are the spins alone, without the orbital moment, which opposes the spin and is usually as large or larger. The real moments on neptunium, and their order, may be quite different, or they may vanish.", "With a U, an order of the d orbitals can distort a crystal far more than it really does."], "caution": "Some of these results are doubtful; see the notes after them.", "structure": {"cell": {"a": 4.641, "b": 7.093, "c": 9.101, "alpha": 86.22, "beta": 88.25, "gamma": 85.72}, "sites": [["Cu", "1a", 0, 0, 0], ["Cu", "1b", 0, 0, 0.5], ["Mn", "1c", 0, 0.5, 0], ["Mn", "1g", 0, 0.5, 0.5], ["Np", "2i", 0.494, 0.7517, 0.248], ["Np", "2i", 0.4938, 0.7522, 0.7491], ["O", "2i", 0.1925, 0.7736, 0.6046], ["O", "2i", 0.1998, 0.2852, 0.1066], ["O", "2i", 0.2147, 0.7697, 0.0857], ["O", "2i", 0.2215, 0.284, 0.5896], ["O", "2i", 0.2861, 0.5169, 0.349], ["O", "2i", 0.2877, 0.4876, 0.85], ["O", "2i", 0.2912, 0.9866, 0.3482], ["O", "2i", 0.2933, 0.0219, 0.849]], "relaxed_in": "r²SCAN+U (U = 1.7 eV on Mn and 1 eV on Np)", "starting_structure": "a calculated one from the Alexandria database"}, "values": {"magnetic_order": "ferrimagnetic", "kind_of_order_is_decided_in_this_method": true, "net_moment_μB_per_formula_unit": 1.0, "magnetisation_T": 0.078, "site_moments_μB": {"Cu1": -0.62, "Cu2": 0.65, "Mn1": 3.29, "Mn2": -3.28, "Np1": -1.02, "Np2": 1.72, "O7": 0.08, "O5": 0.04, "O1": -0.06, "O4": 0.07, "O2": -0.1}, "with_spin_orbit": {"sizes_of_spin_moments_μB": {"Cu": 0.64, "Mn": 3.28, "Np": {"from": 0.94, "to": 1.61}}, "net_spin_moment_μB_per_formula_unit": 0.95}, "without_it_on_the_same_k_points": {"sizes_of_spin_moments_μB": {"Cu": 0.64, "Mn": 3.28, "Np": {"from": 1.02, "to": 1.72}}, "net_spin_moment_μB_per_formula_unit": 1.0}, "list_of_orders_from_another_structure_or_filling": [{"order": "parallel spins", "energy_meV_per_magnetic_atom": 0}, {"order": "Cu opposed to Mn and Np (spins opposed in none of the Np–Np pairs at 3.49 Å, all of the Cu–Mn pairs at 3.51 Å and none of the Cu–Cu pairs at 4.61 Å) (1.1 μB on Np)", "energy_meV_per_magnetic_atom": 0.2}, {"order": "spins opposed in half of the Np–Np pairs at 3.49 Å, half of the Cu–Mn pairs at 3.51 Å and half of the Cu–Cu pairs at 4.61 Å (1.0 μB on Np)", "energy_meV_per_magnetic_atom": 14.3}, {"order": "the ground state's order (spins opposed in all of the Np–Np pairs at 3.49 Å, all of the Cu–Mn pairs at 3.51 Å and half of the Cu–Cu pairs at 4.61 Å)", "energy_meV_per_magnetic_atom": 14.4}, {"order": "Cu and Np opposed to Mn (spins opposed in none of the Np–Np pairs at 3.49 Å, all of the Cu–Mn pairs at 3.51 Å and none of the Cu–Cu pairs at 4.61 Å) (0.8 μB on Np)", "energy_meV_per_magnetic_atom": 36}, {"order": "Cu and Mn opposed to Np (0.8 μB on Np)", "energy_meV_per_magnetic_atom": 52}]}, "ground_state": {"method": "r²SCAN+U", "program": "dft", "energy_above_hull_meV_per_atom": 63}, "notes_on_the_results": {"notes": ["By their coarse meshes of k-points, the list's energies can be several meV off.", "The runs in the list of orders had another structure, spin state or filling of the orbitals than the ground state, so their energies don't measure the coupling of its spins.", "The crystal's relaxation began in space group Cmmm with 12 atoms in the primitive cell, and didn't keep that symmetry.", "Spins are opposed in all of the Np1–Np2 pairs at 3.53 Å and in all of the Cu1–Mn1 pairs at 3.55 Å.", "This is the lowest state found from 17 collinear starts. The list's distances and energies, per Cu or Mn or Np atom, are from rougher runs with fewer k-points, on the structure to which parallel spins first relaxed. With the two compared states relaxed and with the full k-points, this state lies 2.4 meV per Cu or Mn or Np atom below parallel spins. The list leaves out further states, from +14.5 up. In the list, the states at 0, +14.3, +36 and +52 are metals.", "This order ends lower than in the list, after a relaxation that strains the crystal by up to 5.7% and shifts atoms by up to 0.27 Å.", "Parallel spins gain 59 meV per Cu or Mn or Np atom by a distortion that changes the crystal's symmetry, to which an opposed order led, and the comparison allows for that. Much of that gain may come from another filling of the f orbitals, and not from the atoms' moves.", "The electrons with a U may settle in several states, and this is the lowest that a search found in this cell. The orbitals with a U have less symmetry than the starting structure, and the atoms were free to follow.", "The crystal has moments on Cu, which has no U, and in our tests on such compounds the gap in r²SCAN+U was typically a third of HSE06's."]}}